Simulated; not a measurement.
{"formula": "Ca2(Se2O5)(SeO3)", "space_group": "P-1", "property": "orbital make-up of the electronic states", "method": {"name": "r²SCAN, with Löwdin's projections of the states", "program": "our DFT code", "known_error": "In our tests on 61 crystals, our DFT code and VASP agreed within 0.05 eV on a centre and 1 point on a share nine times in ten, but another choice of orbitals often changes a share by 10 to 60% of itself, and typically moves a centre by 0.1 eV, or by 0.3 for an early metal's d and 0.7 for a metal's p."}, "notes": ["Our DFT code projects the states on free atoms' orbitals, made orthogonal by Löwdin's method, and our own script averages over energy, so counts and shares are approximate.", "A shell's centre is the mean energy of the middle 80% of its filled states, over all its element's atoms, and its marks are the means around their 10% and 90% points. Its count includes its share of the bonds, so a formally empty shell has one too.", "What a shell has below the lowest energy that is counted, as in the 2s bands of N, O and F, is left out, so its count can be short.", "Energies are from the valence-band top, and states are counted down to −12 eV. A shell may have gaps between its marks, so its centre is a mean and needn't be a level. Weight in a distant band can pull a mark far out, and the centre too.", "The shares of the highest filled and the lowest empty state are means over any states that are degenerate with them. Those within 0.3 eV can differ, since a flatter band nearby can outweigh that state.", "The rest of the states lies in shells that aren't named, such as most elements' outer s, or in no orbital, as between the atoms. Most metals' empty p shells aren't projected on, so their neighbours' counts and shares take in part of that weight.", "The empty d shell of Ca is projected on for the shares, and not for the counts.", "The d shell of Ca is wide enough to take in part of the neighbours' states, so its weight in the filled states can be too high.", "These states are calculated without spin–orbit coupling, which would split Se 4p.", "The remaining notes are on the crystal's structure and ground state.", "The gap in r²SCAN is typically 20 to 30% too narrow, by our tests."], "structure": {"cell": {"a": 5.52, "b": 8.255, "c": 8.726, "alpha": 92.82, "beta": 95.91, "gamma": 97.34}, "sites": [["Ca", "2i", 0.2079, 0.3392, 0.038], ["Ca", "2i", 0.258, 0.5441, 0.6525], ["Se", "2i", 0.2249, 0.1774, 0.4205], ["Se", "2i", 0.2736, 0.9435, 0.8179], ["Se", "2i", 0.3243, 0.6899, 0.2398], ["O", "2i", 0.005, 0.0223, 0.311], ["O", "2i", 0.0482, 0.3147, 0.4781], ["O", "2i", 0.0484, 0.5733, 0.1789], ["O", "2i", 0.1818, 0.7547, 0.8703], ["O", "2i", 0.2488, 0.0731, 0.963], ["O", "2i", 0.3673, 0.2669, 0.2797], ["O", "2i", 0.4114, 0.6266, 0.4159], ["O", "2i", 0.4903, 0.4178, 0.86]], "relaxed_in": "r²SCAN", "starting_structure": "a calculated one from the Materials Project"}, "values": {"filled_shells": {"Se 4p": {"electrons_per_atom": 2.1, "centre_eV": -4.7, "lower_mark_eV": -7.0, "upper_mark_eV": -1.3}, "O 2p": {"electrons_per_atom": 5.0, "centre_eV": -2.53, "lower_mark_eV": -6.0, "upper_mark_eV": -0.7}}, "shares_within_0.3_eV_of_the_valence_band_top_percent": {"O 2p": 76, "Se 4p": 11, "Ca 3d": 2, "the rest": 11}, "shares_within_0.3_eV_of_the_conduction_band_bottom_percent": {"Se 4p": 58, "O 2p": 24, "Ca 3d": 3, "the rest": 16}, "shares_of_the_highest_filled_state_percent": {"O 2p": 75, "Se 4p": 11, "Ca 3d": 2, "the rest": 12}, "shares_of_the_lowest_empty_state_percent": {"Se 4p": 58, "O 2p": 21, "Ca 3d": 4, "the rest": 17}}, "ground_state": {"method": "r²SCAN", "program": "our DFT code", "energy_above_hull_meV_per_atom": 0, "magnetic_order": "none"}, "run_times": {"this_property": ["Our DFT code, r²SCAN single point with density of states, 2 runs (26 atoms, 45 k-points, 490-point k-mesh for the density of states): 50 to 53 s each on 16 vCPUs (AMD EPYC).", "Of these, the runs added for the analysis of the shells used 14 vCPU-minutes.", "Of these, the runs added for the analysis of the band edges used 13 vCPU-minutes."]}}